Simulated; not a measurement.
{"formula": "La2CrO2Se2", "space_group": "P-1", "property": "refractive index and optical absorption", "method": {"name": "r²SCAN by independent particles, moved to HSE06's gap, without excitons, local fields, phonons or spin–orbit coupling", "program": "dft", "known_error": "We have no test on magnets, and in our tests on 54 other crystals with direct gaps over 1.2 eV, it missed the refractive index measured below the gap by 3% on average."}, "notes": ["The onsets share the error of HSE06's gap. In our tests on 44 magnetic insulators of 3d metals, HSE06 missed the measured gap, mostly an edge of absorption, by 0.7 eV on average, and was usually too wide.", "The remaining notes are on the crystal's structure and ground state.", "r²SCAN can choose the wrong magnetic order, or give one to a crystal that really has none.", "r²SCAN puts the magnetic metals Cr, Fe and Co too low in energy beside many of their compounds, so this crystal's energy above the hull may be too high."], "caution": "Some of these results are doubtful; see the notes after them.", "values": {"refractive_index_at_long_wavelengths": 2.48, "electronic_permittivity": 6.15, "refractive_index_at_589_nm": 2.73, "refractive_index_at_589_nm_by_polarisation": {"at 41° from b": 2.47, "at 45° from c": 2.73, "at 30° from a": 2.98}, "birefringence_at_long_wavelengths": 0.236, "birefringence_at_589_nm": 0.515, "abbe_number": null, "onset_of_direct_absorption_at_1_per_μm_eV": 2.2, "onset_above_band_gap_eV": 0.12, "onset_of_direct_absorption_at_10_per_μm_eV": 2.59, "direct_absorption_at_589_nm_per_μm": 0, "efficiency_of_an_ideal_solar_cell_0.5_μm_thick_by_direct_absorption_percent": 17.5}, "structure": {"cell": {"a": 3.992, "b": 6.1, "c": 6.68, "alpha": 68.43, "beta": 74.63, "gamma": 71.09}, "sites": [["La", "2i", 0.2061, 0.3548, 0.2552], ["Cr", "1a", 0, 0, 0], ["O", "2i", 0.1905, 0.691, 0.9206], ["Se", "2i", 0.4042, 0.7988, 0.3146]], "relaxed_in": "r²SCAN", "starting_structure": "a calculated one from the Open Quantum Materials Database"}, "ground_state": {"method": "r²SCAN", "program": "dft", "energy_above_hull_meV_per_atom": 7, "magnetic_order": "antiferromagnetic"}, "notes_on_the_results": {"notes": ["Every transition is moved up by 1.11 eV, which makes the least direct gap 2.14 eV, as in HSE06. The band gap in HSE06 is 2.08 eV, and without phonons nothing is absorbed between the two.", "The transition across r²SCAN's least direct gap is forbidden or nearly so: its Kane energy 2|p|²/m is under 0.01 eV. The first transition at that point whose mean Kane energy is 1 eV or more lies 2.57 eV higher.", "Some polarisation reaches 1 per μm at 2.16 eV, and at 2.45 eV all of them do, a spread of 0.28 eV. The first polarisation lies at 9° from a and the last at 38° from b, 75° apart.", "Up to 9 eV, the mean ε₂, smoothed by 0.1 eV, has peaks of 2.0 at 2.8 eV, 8.2 at 5.9 eV and 7.8 at 7.2 eV.", "The mean index rises by 0.2803 from 656 to 486 nm, for an Abbe number of 6.2, which doesn't count, since the crystal absorbs at or near those wavelengths.", "Sunlight (AM1.5G) offers 12.9 mA/cm² above the band gap of 2.08 eV, of which a film 500 nm thick on a mirror, with no reflection at its front, absorbs 10.7 by direct transitions. With only the radiative loss of a perfect absorber with that gap, a film's efficiency would be 17.5%. That is as uncertain as the absorption near the edge.", "The shift exceeds the gap that it corrects, so the strength of the absorption near the edge is uncertain. Where that absorption is strong, the index is uncertain too, even at long wavelengths. In a magnet one shift for all transitions is crude, and those within an ion's own shell, which colour many such crystals, are missing. r²SCAN misplaces the f levels of La, so the transitions from or to them are unreliable.", "The remaining notes are on the crystal's structure and ground state.", "The crystal's relaxation began in space group C2/m with 7 atoms in the primitive cell, and didn't keep that symmetry.", "The pattern of the opposed spins is in doubt, since the order that was lowest in rougher runs seems to lack a change of structure by which the ground state gained.", "Without a U, the gap in r²SCAN of a compound with moments on an open d shell can be several times too narrow."]}, "run_times": {"this_property": ["HSE06 single point with band energies (14 atoms, 36 k-points, bands at 7 k-points, spin-polarised): 49 s on 16 vCPUs (AMD EPYC).", "r²SCAN single point with independent-particle optics (14 atoms, 180 k-points, 193 bands, k·p interpolation between the k-points, spin-polarised): 98 s on 16 vCPUs (AMD EPYC).", "r²SCAN single point with independent-particle optics (14 atoms, 180 k-points, 1 k-point for the optics, 78 empty bands, spin-polarised): 43 s on 16 vCPUs (AMD EPYC).", "Together these used 51 vCPU-minutes."]}}